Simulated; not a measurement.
{"formula": "BaZrO3", "space_group": "R-3c", "property": "point defect", "of": {"defect": "Al on Zr's site"}, "method": {"name": "r²SCAN supercell at one k-point, searched from several starting structures in PBEsol, relaxed in VASP, given its energies by single points in our DFT code, corrected for its size, and set against HSE06's band edges", "program": "VASP 6.6.1 for the supercells' structures, with our DFT code for their energies, our DFT code for the band edges and the permittivity, and pydefect 0.10.1 for the correction", "known_error": "Twenty-four acceptors' levels were 0.26 eV from measured ones on average, and mostly too deep, and localised holes were up to 0.8 eV too deep; formation energies were 0.5 eV off for Schottky and Frenkel pairs, nearly all in halides, and a like calculation of neutral oxygen vacancies was 0.8 eV off. All those tests but the oxygen vacancies' had VASP's energies for the supercells, and not our DFT code's. The cells weren't relaxed again in our DFT code, which would usually change the energies only slightly. A capture's relaxation and emission peak are more sensitive to that."}, "notes": ["Charges from +3 to −1 were calculated, in a supercell of 60 atoms whose images lie 10.3 Å apart. There, at one mean-value k-point, away from Γ, VASP relaxed 17 defect structures with PBEsol, and then, with r²SCAN, the best at each charge that the defect held. A relaxation stops, often at its first step in the second functional, once it is predicted to gain under 4 meV more in the first or 8 meV in the second, and that gain is counted. One that runs out of steps may have up to 50 meV left. The size correction (after Kumagai and Oba) uses a static permittivity of 53 to 54 by axis.", "The remaining notes are on the crystal's structure and ground state.", "The gap in r²SCAN is typically 20 to 30% too narrow, by our tests."], "values": {"host_band_gap_eV": 4.7, "stable_charges": null, "transition_levels": [{"charges": "+2/+1", "above_valence_band_eV": null, "below_conduction_band_eV": null}, {"charges": "+1/0", "above_valence_band_eV": null, "below_conduction_band_eV": null}, {"charges": "0/-1", "above_valence_band_eV": null, "below_conduction_band_eV": null}], "formation_energy_with_fermi_level_at_valence_band_top_eV": {"+3": null, "+2": null, "+1": null, "0": 1.82, "-1": 2.78}, "formation_energy_with_fermi_level_in_mid_gap_eV": 0.42, "growth_for_these_energies": {"favours_the_defect": "most", "chemical_potentials_from_elements_at_0_K_eV": {"Al": -7.15, "Zr": -10.06}, "in_equilibrium_with": ["O₂ gas at 1000 K and 1 bar", "solid Ba₄Zr₃O₁₀ from Alexandria", "solid Ba₃Al₄O₉ (structure by analogy)"]}, "unpaired_electrons": {"+2": null, "+1": null, "0": 1, "-1": 0}, "capture_of_a_carrier": {"charge_before": 0, "captures": "electron", "zero_phonon_line_eV": 3.75, "relaxation_energy_eV": 1.15, "mean_phonon_energy_meV": 51, "huang_rhys_factor": 22.5, "classical_barrier_to_nonradiative_capture_eV": 1.46, "emission_peak_if_radiative_eV": 2.6, "emission_width_at_300_K_eV": 0.66}}, "structure": {"cell": {"a": 5.947, "c": 14.564}, "sites": [["Ba", "6a", 0, 0, 0.25], ["Zr", "6b", 0, 0, 0], ["O", "18e", 0.4921, 0, 0.25]], "relaxed_in": "r²SCAN", "starting_structure": "a calculated one from the Open Quantum Materials Database"}, "ground_state": {"method": "r²SCAN", "program": "our DFT code", "energy_above_hull_meV_per_atom": 0, "magnetic_order": "none"}, "notes_on_the_results": {"notes": ["Aligned by the mean electrostatic potential, HSE06's valence-band top lies 0.72 eV below r²SCAN's, and its conduction-band bottom 0.29 eV above r²SCAN's, whose gap is 3.69 eV with the supercell's settings. Unless it is said below, a deep level stays put while those edges move, so its depth changes by that edge's shift.", "The formation energies and levels are from single points in our DFT code with r²SCAN, at the same k-point, on the structures that VASP relaxed: the perfect cell's and the defect's at charges of +3, +2, +1, 0 and −1, and also as the trapped hole distorts it. The elements' energies are our DFT code's too, as the chemical potentials are. The structures, the spins, the orbitals that decide which states count and the relaxation that follows a capture are VASP's. So are r²SCAN's own gap and band edges above, and the energy by which the perfect crystal traps a carrier, which therefore compares only roughly with the energies here.", "At the level (0/−1) the hole is localised on a single O (one with 1 Al, 4 Ba and 1 Zr neighbours). Its energy is taken from the orbital that it empties, in the distorted cell with that orbital filled, since r²SCAN would spread it out, and moves with the valence-band top from r²SCAN to HSE06.", "At a charge of −1, it has 6 O at 2.02 Å, where Zr had 6 O at 2.10 Å. At a charge of +1, it has 6 O at 1.84 to 2.06 Å, where Zr had 6 O at 2.10 Å, and lies 0.3 Å off the site, and 2 O atoms have moved 0.7 Å towards the defect's site, and two O have formed a bond of 1.55 Å. At a charge of +2, with one unpaired electron and 62% of the atoms' spin on four O, it has 6 O at 1.82 to 2.01 Å, where Zr had 6 O at 2.10 Å, and lies 0.3 Å off the site, and 2 O atoms have moved 0.7 to 0.8 Å towards the defect's site, and two O have formed a bond of 1.50 Å. At a charge of 0 the defect has the localised hole. 69% of its orbital is on one O, with 17% in all on two more O nearby. The first O's bond to Al, of 2.01 Å, shortens by 0.05 Å, its bond to Zr, of 2.14 Å, lengthens by 0.29 Å, and its 4 bonds to Ba, of 2.88 to 2.93 Å, lengthen by between 0.05 and 0.08 Å.", "At a charge of 0 the defect can capture an electron from the conduction-band bottom, which frees 3.75 eV. The atoms then move, by 2.6 amu^½ Å in mass-weighted distance, and give 1.15 eV to phonons, so the emission peaks at 2.60 eV. Of that relaxation, 0.43 eV is the correction for the cell's size, mostly for the ions' polarisation beyond it. The motion and its forces are only those within the cell. By the forces that set off that motion, the phonons' mean energy is 51 meV, and so the Huang–Rhys factor is 22. That makes the band 0.57 eV wide at half its height in the cold, and 0.66 eV at 300 K. The two states' parabolas cross 1.5 eV up, which is the classical barrier to capture without light. Any error in HSE06's gap passes into these energies. Stiff modes rule the phonons' mean energy, so the Huang–Rhys factor is a lower bound. In our tests in GaN, this method's emission peaks were 0.15 to 0.9 eV too low.", "By this method a hole also traps itself in the perfect crystal, by 0.37 eV, so no more than the rest of its depth binds it to the defect.", "O₂ is taken as no richer than at 1000 K and 1 bar, and all else is at 0 K. With the Fermi level less than 1.93 eV below the conduction-band bottom its energy is below zero, so it would form until it had pushed the Fermi level back.", "At a charge of +3, where it isn't stable, the last carriers may be the band's own, which only so small a cell holds near the defect. The charges +1 and 0 are stable by 0.03 eV at most, which is within this method's error, so they may not all be stable. This Al has no valence electron left to give once the defect's charge is −1, so at +1 the further holes are on the host's atoms. Only the nearest neighbours are listed, so longer bonds may be left out. HSE06 often makes so wide a gap too narrow, by a few tenths of an eV or, in the widest, by over 2 eV, so levels may lie further from one edge or both than is given, and one just inside the true gap may be missed. The edges' error also passes into the formation energies of charged states, and of those with a shallow or localised carrier.", "With two or more holes, this defect may have a lower structure than the search found, since two O atoms can then bond, and not every pair was tried. So the values that this is likeliest to change aren't given, and the others are for the structures that were found.", "The remaining notes are on the crystal's structure and ground state.", "The crystal's structure is within 0.1 Å of space group Pm-3m."]}, "run_times": {"this_property": ["Our DFT code, r²SCAN single point, 2 runs (10 atoms): 6 s (4×4×4 k-mesh) and 10 s (7×7×7 k-mesh) on 4 vCPUs (AMD EPYC).", "Our DFT code, HSE06 single point (10 atoms, 50 k-points): 11 s on 16 vCPUs (AMD EPYC).", "Our DFT code, r²SCAN single point with band energies (10 atoms, 5×5×5 k-mesh, bands at 4 k-points): 7 s on 4 vCPUs (AMD EPYC).", "Our DFT code, r²SCAN DFPT Γ-point phonons, permittivity and Born charges with their ground state (10 atoms, 4×4×4 k-mesh, further k-points of its own for the field's response): 14 s on 16 vCPUs (AMD EPYC).", "pydefect, finite-size charge corrections, 25 runs: 1 to 3 s each on 4 vCPUs (AMD EPYC), summing to 58 s.", "Our DFT code, r²SCAN single point, 7 runs (60 atoms, 1 k-point): from 11 s to 80 s (spin-polarised, charged cell) on 4 vCPUs (Intel Xeon), summing to 5.1 min.", "Our DFT code, r²SCAN single point with band energies (10 atoms, 5×5×5 k-mesh, bands at 16 k-points): 17 s on 4 vCPUs (Intel Xeon).", "Its runs, timed or not, include those on the perfect crystal, and any on an element, but not those behind its hull of competing phases."]}}